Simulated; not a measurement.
{"conductor": "Ru (hcp)", "space_group": "P6_3/mmc (194)", "shape": "a free-standing wire along [10-10]", "atoms_in_the_bare_cut's_repeat": "Ru24", "nominal_diameter_nm_at_r²SCAN's_lattice": 0.94, "series": ["The wires of Ru (hcp) along [10-10]"], "about": "The ballistic conductance counts the channels that are open along the current, with the atoms at rest. It's the most that this perfect periodic structure could pass, with ideal contacts, and isn't a resistivity: a real line conducts far less once it's longer than a mean free path, and roughness can scatter its surface's states most.", "method": "Plane-wave PAW DFT in VASP, in r²SCAN, PBEsol, RPBE and PBEsol+SOC, at 450 eV, with the datasets Ru_pv, about 11 Å of vacuum and no dipole correction. The structure is r²SCAN's, and in PBEsol and RPBE it's scaled evenly to that method's own bulk volume, without being relaxed again. PBEsol+SOC adds spin–orbit coupling to PBEsol's converged potential, without further self-consistency. The self-consistent run, which gives the work function, has a Gaussian smearing of 0.06 eV, and k-points that span 60 Å or more. In its fixed potential we took the bands and their slopes at 42 k-points in r²SCAN, on a mesh that is 3 times as fine near the Fermi level. Our own script then continued each level linearly across its cell of that mesh, found the chemical potential at 300 K, and averaged the number of open channels over the electrons' energies. The bulk's values are calculated likewise, along the same direction. The nominal diameter and cross-section are those of a cylinder that holds the conductor's atoms at the bulk's mean volume for an atom. The excess energy is at 0 K, over as much of the bulk crystal as its atoms make. 1 fΩ m² is 10⁻¹⁵ Ω m², and one quantum is 77.5 µS.", "structure_found_by": "Of the round cuts of about this diameter through the crystal, we took the one that breaks the fewest bonds for its girth, by a count of bonds and not by DFT. It keeps r²SCAN's bulk lattice along its axis, in the shortest repeat. PBEsol relaxed all its atoms, both as cut and from a shaken start with no symmetry. The shaken one ended no lower, to within 8 meV, so r²SCAN then relaxed the other. Longer repeats and other packings weren't searched, so it needn't be the lowest form, and a real wire might reconstruct or break up. r²SCAN's relaxation has 0.1 eV of smearing, and k-points that span 40 Å or more. With those it also tried a start with parallel moments and one with mixed signs. The cell is 0.160 eV lower with moments, so it was relaxed again with them, and the other methods start from those. Each method's final run also started from larger moments, whose state is taken, with no further relaxation, if it's over 3 meV lower. r²SCAN was also searched again with its final run's settings, from parallel and mixed moments, and the lowest settled state is taken if it's over 3 meV lower, in that method alone and with no further relaxation. Another magnetic order may be lower still.", "tests": "Our sums gave free electrons' exact conductance within 1% in one, two and three dimensions, but they can miscount at a node or a small gap, usually upwards, unless the mesh there is very fine. Several metals' bulk conductances are within about 1% of those that a second code, our DFT code, gave by another method, and CoSi's and CuAl2's within 3%. A finer mesh moved most tested bulks' by at most about 1%. In six wires, of Cu, Ru, Mo, NiAl, CoSi and NbAs, a cutoff of 600 eV, 5 Å more vacuum or denser k-points in the self-consistent run moved r²SCAN's conductance by at most 1.3%, its excess energy by 0.2% and its work function by 0.09 eV (2%). Two other settings matter more. ", "lab_check": "The conductance hasn't been checked against measurements. The work functions missed our check, on 24 clean faces of ten elements, in films of 1.5 nm or more, against Derry, Kern and Worth's recommended values (as arXiv:1902.07811 quotes them). On average r²SCAN's were 0.28 eV (5.9%) off, PBEsol's 0.20 eV (4.2%) and RPBE's 0.41 eV (8.7%), mostly too low, where our mark was 5%. Their changes between faces were 38 to 43% off, against a mark of 35%, though about 89% had the right sign.", "doubts": ["Some of these results are doubtful; see the notes after them."], "results": {"r²SCAN": {"ballistic_conductance_along": {"[10-10]": {"in_quanta_of_2e2_over_h": 5.66, "per_area_of_the_cross_section_per_fOhm_m2": 0.633, "the_bulk's_per_fOhm_m2": 1.41, "over_the_bulk's": 0.45, "quanta_with_the_chemical_potential_shifted_by_eV": {"-0.2": 6.83, "-0.1": 6.4, "+0.1": 6.39, "+0.2": 6.04}, "percent_in_the_up_spin": 58, "conductivity_over_the_bulk's_if_all_states_had_one_lifetime": 0.186}}, "density_of_states_at_the_chemical_potential_per_eV_and_atom_of_the_conductor": 0.855, "the_bulk's_density_of_states": 0.771, "work_function_eV": 4.3, "excess_energy_eV_per_atom": 1.223, "excess_energy_per_nominal_surface_J_m2": 3.4, "moments_in_the_atoms'_spheres_muB": {"least": -0.14, "most": 0.77, "sum": 4.68}}, "PBEsol": {"lengths_scaled_by": 0.9942, "ballistic_conductance_along": {"[10-10]": {"in_quanta_of_2e2_over_h": 7.7, "per_area_of_the_cross_section_per_fOhm_m2": 0.871, "the_bulk's_per_fOhm_m2": 1.42, "over_the_bulk's": 0.614, "quanta_with_the_chemical_potential_shifted_by_eV": {"-0.2": 6.48, "-0.1": 6.92, "+0.1": 6.47, "+0.2": 5.17}, "conductivity_over_the_bulk's_if_all_states_had_one_lifetime": 0.178}}, "density_of_states_at_the_chemical_potential_per_eV_and_atom_of_the_conductor": 1.77, "the_bulk's_density_of_states": 0.777, "work_function_eV": 4.46, "excess_energy_eV_per_atom": 1.302, "excess_energy_per_nominal_surface_J_m2": 3.66, "moments_in_the_atoms'_spheres_muB": "none"}, "RPBE": {"lengths_scaled_by": 1.0099, "ballistic_conductance_along": {"[10-10]": {"in_quanta_of_2e2_over_h": 7.16, "per_area_of_the_cross_section_per_fOhm_m2": 0.785, "the_bulk's_per_fOhm_m2": 1.38, "over_the_bulk's": 0.567, "quanta_with_the_chemical_potential_shifted_by_eV": {"-0.2": 7.44, "-0.1": 6.68, "+0.1": 6.68, "+0.2": 6.07}, "percent_in_the_up_spin": 50, "conductivity_over_the_bulk's_if_all_states_had_one_lifetime": 0.177}}, "density_of_states_at_the_chemical_potential_per_eV_and_atom_of_the_conductor": 1.58, "the_bulk's_density_of_states": 0.845, "work_function_eV": 4.18, "excess_energy_eV_per_atom": 1.064, "excess_energy_per_nominal_surface_J_m2": 2.9, "moments_in_the_atoms'_spheres_muB": {"least": -0.01, "most": 0.42, "sum": 2.32}}, "PBEsol+SOC": {"lengths_scaled_by": 0.9942, "ballistic_conductance_along": {"[10-10]": {"in_quanta_of_2e2_over_h": 6.94, "per_area_of_the_cross_section_per_fOhm_m2": 0.784, "the_bulk's_per_fOhm_m2": 1.41, "over_the_bulk's": 0.557, "quanta_with_the_chemical_potential_shifted_by_eV": {"-0.2": 5.42, "-0.1": 5.97, "+0.1": 6.16, "+0.2": 4.85}, "conductivity_over_the_bulk's_if_all_states_had_one_lifetime": 0.158}}, "density_of_states_at_the_chemical_potential_per_eV_and_atom_of_the_conductor": 1.75, "the_bulk's_density_of_states": 0.78}}, "agreement_on_the_conductance_per_area": {"[10-10]": {"range_across_methods_as_percent_of_their_mean": 31, "it_is": "below the bulk's in every method"}}, "inside_the_wire": {"about": "In r²SCAN. The shares of the conductance along [10-10] weigh each state by its projections on the atoms' spheres, which favour d orbitals.", "a_bond_joins_atoms_of_the_ideal_cut_within_A": 3.17, "percent_of_the_bulk's_bonds_lost": 27, "mean_change_in_a_bond's_length_percent": -2.0, "widest_distance_across_between_nuclei_A": 8.1, "percent_of_atoms_that_lost_a_bond": 75, "percent_of_the_conductance_on_those": 82}, "structure_in_r²SCAN": {"repeat_A": [[4.6915, 0.0, 0.0]], "currents'_directions": {"[10-10]": [1.0, 0.0, 0.0]}, "atoms_A": [["Ru", 3.149, 4.85, 9.471], ["Ru", 1.542, 4.85, 7.33], ["Ru", 3.908, 3.483, 7.336], ["Ru", 0.783, 6.217, 9.465], ["Ru", 0.783, 3.483, 9.465], ["Ru", 3.908, 6.217, 7.336], ["Ru", 1.565, 2.158, 7.322], ["Ru", 3.127, 7.542, 9.478], ["Ru", 3.127, 2.158, 9.478], ["Ru", 1.565, 7.542, 7.322], ["Ru", 3.101, 4.85, 5.292], ["Ru", 1.59, 4.85, 11.509], ["Ru", 3.934, 3.517, 11.504], ["Ru", 0.757, 6.183, 5.296], ["Ru", 0.757, 3.517, 5.296], ["Ru", 3.934, 6.183, 11.504], ["Ru", 1.643, 2.334, 11.532], ["Ru", 3.049, 7.366, 5.269], ["Ru", 3.049, 2.334, 5.269], ["Ru", 1.643, 7.366, 11.532], ["Ru", 3.851, 0.93, 7.463], ["Ru", 0.841, 8.77, 9.338], ["Ru", 0.841, 0.93, 9.338], ["Ru", 3.851, 8.77, 7.463]], "their_moments_muB": [-0.08, -0.08, 0.0, 0.0, 0.0, 0.0, 0.0, 0.0, 0.0, 0.0, 0.15, 0.15, -0.14, -0.14, -0.14, -0.14, 0.51, 0.51, 0.51, 0.51, 0.77, 0.77, 0.77, 0.77]}, "notes_on_the_results": {"doubts": ["It has moments in r²SCAN, unlike the bulk in these runs. r²SCAN tends to overestimate a metal's moments, so they may be too large or spurious.", "The methods differ by over half on the largest moment, which is part of their spread."]}, "run_times": ["r²SCAN relaxation of a bulk crystal, in VASP, 2 runs (2 atoms): 24 to 67 s each on 16 vCPUs (AMD EPYC).", "r²SCAN bands of a bulk crystal, in VASP (2 atoms): 178 s on 16 vCPUs (AMD EPYC).", "PBEsol relaxation of a bulk crystal, in VASP, 2 runs (2 atoms): 9 to 29 s each on 16 vCPUs (AMD EPYC).", "PBEsol bands of a bulk crystal, in VASP (2 atoms): 74 s on 16 vCPUs (AMD EPYC).", "RPBE relaxation of a bulk crystal, in VASP, 2 runs (2 atoms): 18 to 44 s each on 16 vCPUs (AMD EPYC, Intel Xeon).", "RPBE bands of a bulk crystal, in VASP (2 atoms): 67 s on 16 vCPUs (AMD EPYC).", "PBEsol bands with spin–orbit coupling of a bulk crystal, in VASP (2 atoms): 340 s on 16 vCPUs (AMD EPYC).", "PBEsol relaxation of a wire, in VASP, 2 runs (24 atoms): 649 to 832 s each on 32 vCPUs (AMD EPYC).", "r²SCAN relaxation of a wire, in VASP, 2 runs (24 atoms): 534 to 1,761 s each on 32 vCPUs (AMD EPYC, Intel Xeon).", "r²SCAN single point of a wire, in VASP, 5 runs (24 atoms): 690 to 1,798 s each on 32 vCPUs (AMD EPYC).", "r²SCAN bands of a wire, in VASP (24 atoms): 5,381 s on 32 vCPUs (AMD EPYC).", "r²SCAN single point of a bulk crystal, in VASP (2 atoms): 167 s on 16 vCPUs (AMD EPYC).", "PBEsol bands of a wire, in VASP (24 atoms): 4,236 s on 32 vCPUs (Intel Xeon).", "PBEsol single point of a wire, in VASP (24 atoms): 489 s on 32 vCPUs (AMD EPYC).", "PBEsol single point of a bulk crystal, in VASP (2 atoms): 49 s on 16 vCPUs (AMD EPYC).", "RPBE bands of a wire, in VASP (24 atoms): 2,157 s on 32 vCPUs (Intel Xeon).", "RPBE single point of a wire, in VASP (24 atoms): 447 s on 32 vCPUs (AMD EPYC).", "RPBE single point of a bulk crystal, in VASP (2 atoms): 57 s on 16 vCPUs (Intel Xeon).", "PBEsol bands with spin–orbit coupling of a wire, in VASP (24 atoms): 6,431 s on 32 vCPUs (AMD EPYC)."]}